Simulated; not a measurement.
{"formula": "LiIrGa2", "space_group": "Fm-3m", "property": "Bader charges", "method": {"name": "r²SCAN, with Bader's analysis of the density", "program": "our DFT code", "known_error": "In our tests on over 100 crystals, our DFT code's and VASP's mean charges of an element differed by 0.01 e in the median, and by about 0.3 e at most, in perchlorates, where our DFT code's match a calculation with all the electrons."}, "notes": ["A Bader charge is not an oxidation state: in a salt it's usually smaller, and in an alloy it also counts how the atoms share the space.", "Our own script averages the atoms' charges, and gives any maximum of the density on a bond between two like atoms of a non-metal or metalloid to those atoms.", "Electrons between the atoms, as in an electride, count as an atom's unless the density has a maximum there.", "The values leave out spin–orbit coupling."], "structure": {"cell": {"a": 6.028}, "sites": [["Li", "4a", 0, 0, 0], ["Ir", "4b", 0.5, 0.5, 0.5], ["Ga", "8c", 0.25, 0.25, 0.25]], "relaxed_in": "r²SCAN", "starting_structure": "a measured one from the Crystallography Open Database"}, "values": {"mean_charges_e": {"Li": 0.85, "Ir": -1.64, "Ga": 0.39}, "mean_basin_volumes_Å3": {"Li": 3.1, "Ir": 23.7, "Ga": 14.0}}, "ground_state": {"method": "r²SCAN", "program": "our DFT code", "energy_above_hull_meV_per_atom": 0, "magnetic_order": "none"}, "run_times": {"this_property": ["Our DFT code, r²SCAN single point with Bader charges (4 atoms, 16×16×16 k-mesh): 8 s on 4 vCPUs (AMD EPYC)."]}}